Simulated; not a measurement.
{"formula": "Sr2Rh3IrGa4", "space_group": "P-4m2", "property": "orbital make-up of the electronic states", "method": {"name": "r²SCAN, with Löwdin's projections of the states", "program": "our DFT code", "known_error": "In our tests on 61 crystals, our DFT code and VASP agreed within 0.05 eV on a centre and 1 point on a share nine times in ten, but another choice of orbitals often changes a share by 10 to 60% of itself, and typically moves a centre by 0.1 eV, or by 0.3 for an early metal's d and 0.7 for a metal's p."}, "notes": ["Our DFT code projects the states on free atoms' orbitals, made orthogonal by Löwdin's method, and our own script averages over energy, so counts and shares are approximate.", "A shell's centre is the mean energy of the middle 80% of its filled states, over all its element's atoms, and its marks are the means around their 10% and 90% points. Its count includes its share of the bonds, so a formally empty shell has one too.", "Energies are from the Fermi level, and states are counted down to −12 eV, or −17 for Ga 4s and Ga 4p. A shell may have gaps between its marks, so its centre is a mean and needn't be a level. Weight in a distant band can pull a mark far out, and the centre too.", "Densities of states are of both spins, and are converged to about 5%, except beside narrow peaks and in dips. Those at the Fermi level are averaged over about 0.1 eV, so beside a steep edge they take in its tail.", "The rest of the states lies in shells that aren't named, such as most elements' outer s, or in no orbital, as between the atoms. Most metals' empty p shells aren't projected on, so their neighbours' counts and shares take in part of that weight.", "The empty d shell of Sr is projected on for the shares, and not for the counts.", "The d shell of Sr is wide enough to take in part of the neighbours' states, so its weight at the Fermi level can be too high.", "These states are calculated without spin–orbit coupling, which would split Ir 5d."], "values": {"filled_shells": {"Rh 4d": {"electrons_per_atom": 8.5, "centre_eV": -2.25, "lower_mark_eV": -4.0, "upper_mark_eV": -1.1}, "Ir 5d": {"electrons_per_atom": 8.2, "centre_eV": -2.33, "lower_mark_eV": -4.2, "upper_mark_eV": -1.0}, "Ga 4s": {"electrons_per_atom": 1.3, "centre_eV": -6.71, "lower_mark_eV": -8.3, "upper_mark_eV": -2.7}, "Ga 4p": {"electrons_per_atom": 2.1, "centre_eV": -2.93, "lower_mark_eV": -5.5, "upper_mark_eV": -0.7}}, "states_at_the_fermi_level_per_eV_per_atom": 0.38, "mean_states_per_eV_per_atom_in_ranges_from_the_fermi_level": {"−1.5 to 0 eV": 0.65, "−0.3 to 0 eV": 0.37, "0 to 0.3 eV": 0.38, "0 to 1.5 eV": 0.45}, "shares_at_the_fermi_level_percent": {"Ga 4p": 37, "Rh 4d": 30, "Sr 4d": 12, "Ir 5d": 8, "Ga 4s": 6, "the rest": 7}, "states_at_the_fermi_level_per_eV_per_atom_of_its_element": {"Sr 4d": 0.23, "Rh 4d": 0.38, "Ir 5d": 0.29, "Ga 4s": 0.056, "Ga 4p": 0.35}}, "structure": {"cell": {"a": 4.36, "c": 10.003}, "sites": [["Sr", "2g", 0, 0.5, 0.2391], ["Rh", "1a", 0, 0, 0], ["Rh", "2g", 0, 0.5, 0.621], ["Ir", "1b", 0.5, 0.5, 0], ["Ga", "1c", 0.5, 0.5, 0.5], ["Ga", "1d", 0, 0, 0.5], ["Ga", "2g", 0, 0.5, 0.8779]], "relaxed_in": "r²SCAN", "starting_structure": "a calculated one from the Alexandria database"}, "ground_state": {"method": "r²SCAN", "program": "our DFT code", "energy_above_hull_meV_per_atom": 45, "magnetic_order": "none"}, "notes_on_the_results": {"notes": ["Within 1.5 eV of the Fermi level the density of states, per eV and atom and averaged over about 0.1 eV, is highest (1.92) at the lower end of that range. Within 1.5 eV of the Fermi level it is lowest (0.34) at −0.60 eV."]}, "run_times": {"this_property": ["Our DFT code, r²SCAN single point with density of states, 2 runs (10 atoms, 256 k-points, 1,575-point k-mesh for the density of states): 34 to 36 s each on 16 vCPUs (AMD EPYC).", "Of these, the runs added for the analysis of the shells (methods run: r²SCAN) used 9.1 vCPU-minutes.", "Of these, the runs added for the analysis of the Fermi level (methods run: r²SCAN) used 9.6 vCPU-minutes.", "A calculation may also rest on runs that weren't added for it."]}}